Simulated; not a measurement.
{"formula": "Sr4Rh7P6", "space_group": "Im-3m", "property": "relaxed structure and formation energy", "method": {"name": "r²SCAN", "program": "dft", "known_error": "On compounds other than oxides and halides in our tests, it missed measured formation enthalpies by 0.06 eV per atom and volumes by 1.6% on average. Its competing phases and elements may have used any of our builds. Put on one zero, their energies agreed within 0.13 meV per atom in nine of ten, but about one magnetic run in fifty ended in another state."}, "notes": ["The hull is built from a list of measured and predicted phases of these elements, in the same method. Most of those were relaxed by a learned potential and then loosely by DFT, which in a few left the potential's cell as it was.", "In our tests the cohesive energies of 22 transition metals missed by 0.4 eV per atom on average, and a compound carries its elements' errors in proportion.", "The states at the Fermi level are averaged over about 0.1 eV.", "A label such as Rh1 counts that element's sites, in the structure's order.", "The formation energy is relative to fcc Sr (ferromagnetic in r²SCAN, unlike the real metal; the moments lower that metal by about 8 meV per Sr atom), fcc Rh and black P (measured enthalpies usually start from red P or else from white P, which lies higher).", "Our list of phases has no other structure of this formula, so none was compared.", "The calculation leaves out spin–orbit coupling, which is strong on Rh, and can change or remove the moments, and with them the order and any gap.", "r²SCAN can give a metal moments that are too large, or that the real one lacks, and can choose the wrong order."], "caution": "Some of these results are doubtful; see the notes after them.", "structure": {"cell": {"a": 8.451}, "sites": [["Sr", "8c", 0.25, 0.25, 0.25], ["Rh", "2a", 0, 0, 0], ["Rh", "12d", 0.25, 0, 0.5], ["P", "12e", 0.3489, 0, 0]], "relaxed_in": "r²SCAN", "before_relaxation": {"source": "a guess, made by putting other elements into a known structure and scaling its cell", "space_group": "Im-3m", "cell": {"a": 8.322}, "sites": [["Sr", "8c", 0.25, 0.25, 0.25], ["Rh", "2a", 0, 0, 0], ["Rh", "12d", 0.25, 0, 0.5], ["P", "12e", 0.3182, 0, 0]]}}, "values": {"formation_energy_eV_per_atom": -0.848, "energy_above_hull_meV_per_atom": 238, "cohesive_energy_eV_per_atom": 4.71, "band_gap_eV": 0.0, "states_at_fermi_level_per_eV_per_atom": 0.26, "unenhanced_sommerfeld_coefficient_mJ_per_K2_per_mol_of_atoms": 0.62, "density_g_per_cm3": 6.91, "volume_Å3_per_atom": 17.75, "magnetic_order": "antiferromagnetic", "kind_of_order_is_decided_in_this_method": true, "net_moment_μB_per_formula_unit": 0.0, "dimensions_of_bonding": 3, "is_polar": false, "nearest_neighbours_Å": {"Rh–P": 2.47, "Sr–Rh": 2.99}, "neighbours": {"Sr": "8 Rh (6 at 2.99 and 2 at 3.66 Å) and 6 P at 3.10 Å [SrP₆ octahedron, angles 84 to 96°]", "Rh1": "6 P at 2.95 Å and 8 Sr at 3.66 Å [RhP₆ octahedron]", "Rh2": "4 P at 2.47 Å, 4 Rh at 2.99 Å and 4 Sr at 2.99 Å", "P": "5 Rh (4 at 2.47 and 1 at 2.95 Å), 1 P at 2.55 Å and 4 Sr at 3.10 Å"}, "lowest_mixture_of_other_formulas": [{"formula": "SrRhP", "space_group": "P2_13", "share_of_atoms": 0.529, "formation_energy_eV_per_atom": -1.155, "structure_is_by_analogy": true}, {"formula": "SrRh2P2", "space_group": "P3_221", "share_of_atoms": 0.294, "formation_energy_eV_per_atom": -1.105, "structure_is_by_analogy": true}, {"formula": "Rh2P", "space_group": "Fm-3m", "share_of_atoms": 0.176, "formation_energy_eV_per_atom": -0.844, "structure_is_from": "the Materials Project"}], "energy_above_that_mixture_meV_per_atom": 238}, "notes_on_the_results": {"notes": ["DFT reaches this structure both by itself and after a learned potential has taken the relaxation's first steps. No distortion of lower symmetry was looked for, except any that an order of spins or orbitals brings, so the crystal may be unstable against one.", "Through its 6 P, Sr shares faces with 2 Rh, edges with 6 Sr and 6 Rh, and corners with 6 Sr (Sr–P–Sr 149°) and 12 Rh. Through its 6 P, Rh1 shares faces with 8 Sr, and corners with 24 Rh (Rh–P–Rh 121°). Through its 4 P, Rh2 shares edges with 4 Sr and 6 Rh, and corners with 8 Sr and 4 Rh (Rh–P–Rh 121°).", "A non-collinear magnetic order, of which none was calculated, is likely to be lower.", "Its electrons could fill whole bands, but these overlap the next by at least 0.73 eV."]}, "run_times": {"relaxation_and_ground_state": ["The learned potential PET-MAD, first guess at the structure, which DFT may not use (17 atoms): 10 s on 4 vCPUs (Intel Xeon).", "r²SCAN single point, 6 runs (17 atoms): from 7 s (5×5×5 k-mesh, light settings) to 15 s (6×6×6 k-mesh, spin-polarised, light settings) on 4 vCPUs (AMD EPYC), summing to 72 s.", "r²SCAN single point, 5 runs (spin-polarised): from 9 s (17 atoms, 7×7×7 k-mesh) to 84 s (34 atoms, 256 k-points) on 16 vCPUs, summing to 2.8 min.", "r²SCAN relaxation, 2 runs (17 atoms, spin-polarised): 12 s (4×4×4 k-mesh, 6 steps) and 13 s (5×5×5 k-mesh, 5 steps) on 16 vCPUs (AMD EPYC).", "r²SCAN single point with band energies, 3 runs (34 atoms, 256 k-points, spin-polarised): from 1.7 min (bands at 16 k-points) to 2.9 min (bands at 94 k-points) on 16 vCPUs, summing to 6.4 min.", "Together these used 2.6 vCPU-hours."]}}